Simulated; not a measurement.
{"formula": "HgBeTe2", "space_group": "P-4m2", "property": "band gap under pressure", "method": {"name": "r²SCAN+rVV10, from cells of slightly less and more volume with the shape and atoms relaxed, at 0 K", "program": "dft", "known_error": "In our tests of r²SCAN on nine mostly stiff crystals without moments, the gap's dE/d ln V was on average 1.0 eV from the measured one and its dE/dP 7 meV per GPa, though a soft crystal's error per GPa can be many times that."}, "notes": ["The slopes leave out spin–orbit coupling, which can change them.", "The remaining notes are on the crystal's structure and ground state.", "Without spin–orbit coupling, a narrow gap in r²SCAN+rVV10 of a compound of Sb, Te, Hg or Tl can be too wide as well as too narrow.", "With spin–orbit coupling a gap in r²SCAN+rVV10 is usually too narrow, so it needn't be nearer the real one than the gap without."], "values": {"gap_slope_with_pressure_meV_per_GPa": -51.9, "gap_slope_with_log_volume_eV": 2.67, "least_direct_gap_slope_with_log_volume_eV": -3.2, "hydrostatic_bulk_modulus_GPa": 51.4}, "structure": {"cell": {"a": 4.238, "c": 6.248}, "sites": [["Hg", "1a", 0, 0, 0], ["Be", "1c", 0.5, 0.5, 0.5], ["Te", "2g", 0, 0.5, 0.2919]], "relaxed_in": "r²SCAN+rVV10", "starting_structure": "a calculated one from the Open Quantum Materials Database"}, "ground_state": {"method": "r²SCAN+rVV10", "program": "dft", "energy_above_hull_meV_per_atom": 52, "band_gap_eV": 0.75, "band_gap_with_spin_orbit_eV": 0.49, "magnetic_order": "none"}, "notes_on_the_results": {"notes": ["With 2% less and more volume (steps of 0.02 in ln V), and the shape and atoms relaxed, the pressure changes by +1.07 and −0.98 GPa, which is a bulk modulus of 51.4 GPa. Each 1% of volume changes a by 0.37% and c by 0.27%.", "The r²SCAN+rVV10 gap changes by −54 meV when squeezed and by +53 meV when stretched, so dE/d ln V is 2.67 eV and dE/dP is −51.9 meV per GPa.", "The least direct gap changes by +64 meV when squeezed and by −64 meV when stretched, so its dE/d ln V is −3.20 eV and its dE/dP is 62.2 meV per GPa."]}, "run_times": {"this_property": ["r²SCAN+rVV10 relaxation in a fixed cell, 5 runs (4 atoms, 384 k-points): from 5 s (1 step) to 8 s (3 steps) on 4 vCPUs (AMD EPYC), summing to 33 s.", "r²SCAN+rVV10 single point with band energies, 3 runs (4 atoms, 192 k-points, bands at 42 k-points): 4 s each on 4 vCPUs (AMD EPYC), summing to 12 s.", "Together these used 3.0 vCPU-minutes."]}}